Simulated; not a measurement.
{"formula": "NiRhZn3", "space_group": "Cmcm", "property": "orbital make-up of the electronic states", "method": {"name": "r²SCAN, with Löwdin's projections of the states", "program": "our DFT code", "known_error": "In our tests on 61 crystals, our DFT code and VASP agreed within 0.05 eV on a centre and 1 point on a share nine times in ten, but another choice of orbitals often changes a share by 10 to 60% of itself, and typically moves a centre by 0.1 eV, or by 0.3 for an early metal's d and 0.7 for a metal's p."}, "notes": ["Our DFT code projects the states on free atoms' orbitals, made orthogonal by Löwdin's method, and our own script averages over energy, so counts and shares are approximate.", "A shell's centre is the mean energy of the middle 80% of its filled states, over all its element's atoms, and its marks are the means around their 10% and 90% points. Its count includes its share of the bonds, so a formally empty shell has one too.", "In our tests against measurement (in arXiv:1505.05245 and arXiv:2007.11150), r²SCAN put the d states of Zn and Cd 1.6 to 3.2 eV too high.", "Energies are from the Fermi level, and states are counted down to −12 eV, or −17 for Zn 3d. A shell may have gaps between its marks, so its centre is a mean and needn't be a level. Weight in a distant band can pull a mark far out, and the centre too.", "Densities of states are of both spins, and are converged to about 5%, except beside narrow peaks and in dips. Those at the Fermi level are averaged over about 0.1 eV, so beside a steep edge they take in its tail."], "caution": "Some of these results are doubtful; see the notes after them.", "structure": {"cell": {"a": 4.123, "b": 15.041, "c": 4.123}, "sites": [["Ni", "4c", 0, 0.151, 0.25], ["Rh", "4c", 0, 0.3491, 0.25], ["Zn", "4c", 0, 0.5533, 0.25], ["Zn", "4c", 0, 0.7498, 0.25], ["Zn", "4c", 0, 0.9449, 0.25]], "relaxed_in": "r²SCAN", "starting_structure": "a calculated one from the Alexandria database"}, "values": {"filled_shells": {"Ni 3d": {"electrons_per_atom": 9.1, "centre_eV": -1.67, "lower_mark_eV": -3.2, "upper_mark_eV": -1.0}, "Rh 4d": {"electrons_per_atom": 8.8, "centre_eV": -2.57, "lower_mark_eV": -5.3, "upper_mark_eV": -1.0}, "Zn 3d": {"electrons_per_atom": 10.0, "centre_eV": -7.5, "lower_mark_eV": -8.2, "upper_mark_eV": -6.8}}, "states_at_the_fermi_level_per_eV_per_atom": 0.29, "mean_states_per_eV_per_atom_in_ranges_from_the_fermi_level": {"−1.5 to 0 eV": 0.97, "−0.3 to 0 eV": 0.23, "0 to 0.3 eV": 0.34, "0 to 1.5 eV": 0.34}, "shares_at_the_fermi_level_percent": {"Ni 3d": 29, "Rh 4d": 29, "Zn 3d": 2, "the rest": 40}, "states_at_the_fermi_level_per_eV_per_atom_of_its_element": {"Ni 3d": 0.43, "Rh 4d": 0.42, "Zn 3d": 0.008}}, "ground_state": {"method": "r²SCAN", "program": "our DFT code", "energy_above_hull_meV_per_atom": 50, "magnetic_order": "none"}, "notes_on_the_results": {"notes": ["Within 1.5 eV of the Fermi level the density of states, per eV and atom and averaged over about 0.1 eV, is highest (2.24) at −1.25 eV. It stays above half of that from −1.93 to −0.93 eV, which reaches beyond those 1.5 eV. Within 1.5 eV of the Fermi level it is lowest (0.22) at −0.10 eV.", "The rest of the states lies in shells that aren't named, such as most elements' outer s, or in no orbital, as between the atoms. At the Fermi level it is so large that the named shells are a poor description. Most metals' empty p shells aren't projected on, so their neighbours' counts and shares take in part of that weight."]}, "run_times": {"this_property": ["Our DFT code, r²SCAN single point with density of states (10 atoms, 9×9×9 k-mesh, 4,624-point k-mesh for the density of states): 51 s on 16 vCPUs (AMD EPYC)."]}}